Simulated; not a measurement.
{"material": "amorphous SiO₂/largely crystalline HfO₂ with an oxide layer of 75% Y and 25% P", "family": "dipole layers between amorphous silica and largely crystalline hafnia", "design": {"dopant": "P", "codopant": "Y", "share": 75}, "added_cations_1e14_per_cm2": {"P": 1.81, "Y": 5.44}, "method": "Learned potentials made this structure. NEP89 quenched the two films, and PET-MAD relaxed them, and then, with every mass set to 25 u, melted the middle of the stack at 5000 K, held it at 3200 K for 4.5 ps, cooled it to 1400 K in 9 ps and then to 100 K, and relaxed it. r²SCAN at 500 eV (PAW, Γ point, dipole correction) then relaxed it for up to 12 steps, towards 0.12 eV/Å. Atoms tagged 0 stayed where the potentials put them, and those tagged 2 moved as one body. The undoped stacks' and crystalline oxides' values were calculated beforehand in the DFT code, with the same PAW files. A threshold shift is the vacuum step of a blank, which is the same stack with a layer of HfO₂, less this stack's. In trials with P alone, no chain of bonds joined the silica to the hafnia in 3 of 16 cells. The shift of such a cell is that of two separate faces with the oxide between them, and not of a bonded gate stack.", "check_against_measurements": "This method missed its check: for six elements, differences between mean shifts were 0.32 V off, where 0.25 was allowed and predicting no change gives 0.44. That supports a large change's direction, and not its size. The other quantities are unchecked. No measured shift was compared for P. Measured with Y alone, in other stacks: −0.14 V for 0.1 nm of its oxide, and −0.22 V for 0.7 nm (Zheng et al., IEEE Transactions on Electron Devices, 2022).", "limits": "There is no silicon channel, gate metal or fixed charge, and the layer was put at the interface by hand. The potentials have no explicit long-range electrostatics. PET-MAD's energies favour large dipoles more than r²SCAN's do, so it probably exaggerates differences between layers. The slab's free faces can set its gap. The melt's height is fixed by an assumed volume for each oxide, which the added thickness mostly repeats.", "note": "This is one small glass. Its step scatters from glass to glass by 0.6 to 1.2 V, depending on the layer, so only the mean of many is a prediction. A state's shares are as the DFT code divides it among the atoms, and another division would give other shares.", "zero_of_the_shifts": "The blank only adds HfO₂ to HfO₂, which should shift nothing, yet its vacuum step lies 0.26 ± 0.05 V from that of the stack with no layer, for an unknown cause. So the zero of these shifts is unsure by about that much, and those from the blank were mostly more negative than the measured ones.", "threshold_shift_of_all_cells_V": {"mean": -0.339, "standard_error": 0.076, "cells": 128, "mean_from_the_stack_with_no_layer": -0.074}, "r2SCAN": {"vacuum_step_hafnia_less_silica_eV": 0.432, "slab_gap_eV": 3.452, "highest_filled_state_shares": {"O": 0.94, "Si": 0.0, "Hf": 0.06, "P": 0.0, "Y": 0.0}, "lowest_empty_state_shares": {"O": 0.71, "Si": 0.2, "Hf": 0.01, "P": 0.0, "Y": 0.07}, "threshold_shift_V": -1.722, "largest_force_left_eV_per_angstrom": 0.073, "dopants": {"P": {"effective_coordination_number": 3.94, "oxygen_bond_angstrom": 1.542, "share_of_its_oxygens_on_Si": 0.0, "share_of_its_oxygens_on_Hf": 0.5}, "Y": {"effective_coordination_number": 5.5, "oxygen_bond_angstrom": 2.282, "share_of_its_oxygens_on_Si": 0.15, "share_of_its_oxygens_on_Hf": 0.65}}, "Si_O_Si_bridges": 47, "oxygens_on_one_Si": 2, "O_O_bonds": 0}, "structure_from_the_learned_potentials": {"cell_angstrom": [10.5, 10.5, 30.0], "elements": "O Si O Si O O O Si Si Si Si O O O O O O O Si O O O O O O O O Si Si O O O Si Si Si Si O O O O O Si O Si Si O O Si O O O Si Si Si O O Si O O O O O O O O O O Si Si O O Si O O O Hf Hf O O O O Hf Hf O O Hf O O O Hf Hf O Hf O O O O O O Hf Hf Hf O Hf Hf O O O O O O O O O Hf Hf Hf O O O O Hf Hf O O O Hf O O Hf O Hf Hf O Hf O O O O Hf O O O O P Y P O O O O O O O O O Y Y Y O O O Y Y O O", "tags": "0001110010001000011100110010001011000011000011100001111111001111101111101221112211222212211111211122221112111111111222212222221111212121221222221111111111111111111111", "positions_angstrom": [[5.39, 8.342, 5.999], [2.246, 3.444, 6.083], [2.34, 6.485, 8.067], [2.456, 8.948, 11.662], [9.116, 5.179, 10.882], [6.213, 9.341, 13.003], [1.194, 2.421, 5.366], [0.856, 8.887, 6.582], [7.818, 4.409, 10.257], [4.861, 2.137, 6.698], [2.404, 6.354, 6.438], [0.125, 1.775, 7.691], [9.752, 9.563, 10.43], [1.341, 10.381, 6.144], [5.27, 7.155, 8.315], [6.27, 3.005, 6.71], [5.158, 4.375, 8.558], [3.306, 3.627, 10.114], [1.733, 1.299, 11.344], [5.699, 6.789, 12.742], [3.773, 2.955, 5.791], [7.704, 4.504, 8.593], [8.861, 9.717, 12.81], [4.027, 4.795, 12.299], [3.962, 6.274, 6.069], [1.108, 8.76, 8.179], [2.454, 8.057, 10.305], [6.443, 4.4, 7.562], [5.823, 9.786, 6.613], [7.312, 9.922, 6.024], [7.362, 0.255, 10.35], [1.628, 7.661, 5.843], [5.654, 5.168, 12.497], [6.983, 1.689, 10.974], [0.986, 2.712, 8.671], [5.941, 8.342, 9.17], [6.418, 5.698, 6.57], [5.719, 9.681, 8.242], [2.721, 0.036, 11.354], [0.95, 8.859, 12.312], [4.353, 1.982, 8.249], [0.433, 1.247, 6.187], [5.031, 0.62, 6.139], [8.786, 10.09, 6.577], [10.206, 9.844, 11.96], [5.296, 8.437, 10.642], [3.665, 8.464, 12.619], [1.553, 7.498, 9.081], [9.752, 8.802, 6.314], [9.444, 0.815, 5.725], [1.853, 4.984, 5.748], [2.791, 4.081, 11.561], [0.149, 5.16, 10.342], [5.244, 8.259, 12.253], [0.34, 0.882, 12.116], [2.257, 2.618, 12.227], [7.452, 10.371, 13.302], [5.546, 2.296, 10.507], [0.121, 3.906, 9.318], [8.699, 10.322, 8.192], [7.563, 8.291, 9.441], [6.493, 4.921, 11.079], [7.101, 1.355, 12.584], [0.342, 6.619, 9.69], [1.492, 1.73, 9.838], [2.088, 3.343, 7.682], [1.396, 4.925, 11.413], [8.363, 9.706, 9.608], [4.628, 3.077, 9.385], [8.059, 2.83, 10.609], [7.648, 0.267, 14.818], [5.295, 6.881, 6.713], [4.419, 5.848, 16.103], [7.635, 0.551, 24.63], [7.307, 9.301, 22.817], [4.44, 9.516, 20.448], [9.805, 1.947, 20.471], [4.793, 3.184, 18.862], [10.076, 0.556, 24.58], [4.778, 9.307, 22.621], [9.784, 2.548, 15.432], [7.44, 7.828, 18.364], [0.944, 4.051, 23.106], [2.384, 4.05, 24.632], [4.825, 7.556, 24.579], [8.781, 5.801, 24.206], [5.585, 0.852, 17.948], [7.635, 4.051, 24.634], [2.058, 2.301, 22.818], [0.985, 4.111, 18.928], [7.036, 0.431, 19.303], [6.284, 4.414, 13.751], [6.641, 3.903, 18.979], [5.844, 0.624, 20.965], [2.385, 0.55, 24.632], [3.337, 0.977, 20.225], [0.758, 0.459, 20.941], [7.717, 9.792, 17.769], [7.307, 2.302, 22.819], [3.529, 5.8, 24.207], [3.53, 9.3, 24.206], [6.194, 4.052, 23.107], [9.083, 7.768, 19.462], [2.58, 6.38, 20.406], [10.114, 9.057, 20.534], [2.057, 9.301, 22.818], [2.48, 3.879, 17.546], [5.832, 7.919, 16.884], [0.039, 3.812, 20.677], [7.994, 2.402, 19.375], [8.557, 7.212, 16.782], [5.943, 3.896, 20.94], [6.889, 5.791, 18.453], [0.623, 4.581, 15.168], [4.133, 2.84, 20.681], [0.944, 0.551, 23.106], [8.781, 2.302, 24.208], [10.076, 4.056, 24.576], [10.03, 2.308, 22.622], [1.005, 7.639, 21.053], [7.636, 7.551, 24.631], [0.945, 7.551, 23.104], [8.78, 9.301, 24.206], [2.385, 7.55, 24.63], [10.029, 9.31, 22.62], [10.028, 5.81, 22.621], [3.834, 7.619, 17.303], [2.032, 6.942, 16.518], [0.584, 9.386, 18.818], [2.604, 5.064, 16.014], [2.057, 5.8, 22.817], [1.888, 0.358, 18.945], [6.194, 7.551, 23.106], [0.602, 1.984, 18.868], [6.194, 0.55, 23.105], [1.075, 6.084, 18.95], [7.307, 5.8, 22.82], [10.076, 7.556, 24.577], [3.725, 7.806, 21.062], [3.53, 2.3, 24.208], [4.78, 2.307, 22.623], [4.825, 4.055, 24.579], [4.826, 0.553, 24.578], [4.778, 5.81, 22.622], [9.833, 4.039, 15.882], [6.043, 10.11, 16.245], [2.349, 10.199, 15.874], [8.741, 0.121, 20.427], [2.21, 0.423, 14.53], [3.071, 3.404, 14.975], [3.776, 6.461, 18.827], [3.676, 9.392, 15.928], [5.414, 1.52, 15.268], [10.004, 4.256, 17.391], [1.111, 9.415, 16.212], [8.545, 4.651, 15.341], [4.354, 2.461, 16.832], [6.704, 5.787, 16.152], [7.147, 2.63, 14.86], [6.176, 8.892, 19.701], [3.337, 9.275, 18.697], [2.684, 4.234, 20.467], [0.121, 7.652, 17.48], [1.364, 2.378, 14.4], [2.507, 0.879, 16.96], [6.453, 3.634, 16.828]]}, "structure_after_r2SCAN": {"cell_angstrom": [10.5, 10.5, 30.0], "elements": "O Si O Si O O O Si Si Si Si O O O O O O O Si O O O O O O O O Si Si O O O Si Si Si Si O O O O O Si O Si Si O O Si O O O Si Si Si O O Si O O O O O O O O O O Si Si O O Si O O O Hf Hf O O O O Hf Hf O O Hf O O O Hf Hf O Hf O O O O O O Hf Hf Hf O Hf Hf O O O O O O O O O Hf Hf Hf O O O O Hf Hf O O O Hf O O Hf O Hf Hf O Hf O O O O Hf O O O O P Y P O O O O O O O O O Y Y Y O O O Y Y O O", "tags": "0001110010001000011100110010001011000011000011100001111111001111101111101221112211222212211111211122221112111111111222212222221111212121221222221111111111111111111111", "positions_angstrom": [[5.39, 8.342, 5.999], [2.246, 3.444, 6.083], [2.34, 6.485, 8.067], [2.38, 8.953, 11.684], [9.068, 5.2, 10.853], [6.166, 9.316, 12.973], [1.194, 2.421, 5.366], [0.856, 8.887, 6.582], [7.764, 4.424, 10.265], [4.861, 2.137, 6.698], [2.404, 6.354, 6.438], [0.125, 1.775, 7.691], [9.662, 9.561, 10.493], [1.341, 10.381, 6.144], [5.27, 7.155, 8.315], [6.27, 3.005, 6.71], [5.158, 4.375, 8.558], [3.236, 3.629, 10.081], [1.676, 1.301, 11.334], [5.621, 6.783, 12.719], [3.773, 2.955, 5.791], [7.704, 4.504, 8.593], [8.811, 9.823, 12.919], [3.904, 4.88, 12.188], [3.962, 6.274, 6.069], [1.108, 8.76, 8.179], [2.409, 8.045, 10.329], [6.443, 4.4, 7.562], [5.823, 9.786, 6.613], [7.312, 9.922, 6.024], [7.304, 0.297, 10.298], [1.628, 7.661, 5.843], [5.522, 5.174, 12.426], [6.915, 1.702, 10.987], [0.986, 2.712, 8.671], [5.941, 8.342, 9.17], [6.418, 5.698, 6.57], [5.719, 9.681, 8.242], [2.648, 0.027, 11.337], [0.87, 8.862, 12.315], [4.353, 1.982, 8.249], [0.433, 1.247, 6.187], [5.031, 0.62, 6.139], [8.786, 10.09, 6.577], [10.13, 9.874, 12.015], [5.26, 8.432, 10.62], [3.613, 8.481, 12.614], [1.553, 7.498, 9.081], [9.752, 8.802, 6.314], [9.444, 0.815, 5.725], [1.853, 4.984, 5.748], [2.692, 4.075, 11.536], [0.098, 5.178, 10.32], [5.184, 8.254, 12.232], [0.249, 0.919, 12.052], [2.164, 2.625, 12.191], [7.341, 10.396, 13.36], [5.482, 2.319, 10.519], [0.121, 3.906, 9.318], [8.699, 10.322, 8.192], [7.552, 8.302, 9.434], [6.424, 4.957, 11.035], [6.998, 1.341, 12.575], [0.312, 6.618, 9.63], [1.478, 1.702, 9.81], [2.088, 3.343, 7.682], [1.315, 4.945, 11.403], [8.324, 9.734, 9.618], [4.582, 3.092, 9.389], [7.992, 2.85, 10.636], [7.328, 0.299, 14.879], [5.295, 6.881, 6.713], [3.859, 5.918, 15.964], [6.863, 0.7, 24.492], [6.535, 9.45, 22.678], [3.71, 9.648, 20.295], [9.122, 2.08, 20.319], [4.2, 3.181, 18.708], [9.304, 0.705, 24.441], [4.006, 9.456, 22.482], [9.299, 2.665, 15.329], [6.768, 7.914, 18.317], [0.172, 4.2, 22.967], [1.612, 4.199, 24.494], [4.053, 7.704, 24.44], [8.008, 5.95, 24.067], [4.908, 0.837, 17.774], [6.863, 4.2, 24.496], [1.285, 2.45, 22.68], [0.455, 4.184, 18.822], [6.347, 0.534, 19.191], [6.006, 4.338, 13.663], [5.981, 4.012, 18.904], [5.069, 0.819, 20.789], [1.613, 0.699, 24.493], [2.587, 1.058, 20.025], [0.039, 0.589, 20.773], [7.08, 9.864, 17.702], [6.535, 2.451, 22.68], [2.757, 5.949, 24.068], [2.758, 9.448, 24.067], [5.422, 4.201, 22.969], [8.405, 7.837, 19.399], [1.918, 6.485, 20.352], [9.417, 9.192, 20.404], [1.285, 9.45, 22.679], [1.931, 3.921, 17.399], [5.214, 7.976, 16.793], [-0.572, 3.908, 20.539], [7.319, 2.505, 19.243], [7.903, 7.288, 16.717], [5.236, 4.022, 20.805], [6.238, 5.885, 18.356], [0.14, 4.653, 14.891], [3.488, 2.862, 20.516], [0.171, 0.7, 22.968], [8.009, 2.45, 24.069], [9.304, 4.205, 24.438], [9.258, 2.457, 22.483], [0.318, 7.793, 20.912], [6.863, 7.7, 24.493], [0.172, 7.7, 22.965], [8.008, 9.45, 24.068], [1.612, 7.698, 24.492], [9.256, 9.459, 22.482], [9.256, 5.959, 22.482], [3.211, 7.677, 17.222], [1.429, 6.954, 16.445], [-0.161, 9.499, 18.65], [2.065, 5.125, 15.891], [1.285, 5.949, 22.679], [1.156, 0.453, 18.731], [5.422, 7.7, 22.968], [-0.094, 2.106, 18.676], [5.422, 0.699, 22.967], [0.452, 6.159, 18.888], [6.535, 5.949, 22.681], [9.304, 7.705, 24.438], [3.032, 7.948, 20.929], [2.758, 2.449, 24.069], [4.007, 2.456, 22.485], [4.053, 4.204, 24.44], [4.053, 0.702, 24.44], [4.006, 5.959, 22.484], [9.374, 4.188, 15.691], [5.509, 10.126, 16.108], [1.765, 10.206, 15.713], [8.029, 0.25, 20.311], [1.648, 0.364, 14.329], [2.58, 3.45, 14.843], [3.133, 6.539, 18.753], [3.102, 9.439, 15.812], [4.984, 1.546, 15.12], [9.595, 4.482, 17.173], [0.545, 9.412, 16.075], [8.073, 4.785, 15.196], [3.834, 2.492, 16.661], [6.171, 5.864, 16.076], [6.763, 2.653, 14.901], [5.482, 9.016, 19.612], [2.609, 9.34, 18.542], [2.075, 4.294, 20.295], [-0.516, 7.662, 17.417], [0.896, 2.378, 14.361], [1.844, 0.969, 16.719], [5.926, 3.697, 16.73]]}, "run_times": ["melt and quench of 2 cells with the learned potential PET-MAD, 64 runs (166 atoms): 2,109 to 5,119 s each on 4 vCPUs (AMD EPYC, Intel Xeon).", "r²SCAN relaxation, 128 runs (166 atoms): 110 to 1,414 s each on 16 vCPUs (AMD EPYC, Intel Xeon).", "HSE06 single point, 4 runs (166 atoms): 738 to 1,141 s each on 16 vCPUs (Intel Xeon)."]}